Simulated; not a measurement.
{"formula": "Li3Sc2NpSe6", "space_group": "C2/m", "property": "magnetic ground state among collinear orders", "method": {"name": "r²SCAN", "program": "dft", "known_error": "On compounds of Ce, Yb and the actinides in our tests, it told rightly whether a magnet has a net moment or is an antiferromagnet in 29 of 41, and gave moments to 30 of 43 that have no magnetic order."}, "notes": ["The moments are spins alone, and a site's is that within a sphere whose radius is about 0.4 of its atom's shortest bond.", "The values with spin–orbit coupling rest on a further run, with no atom moved and the spins started along c. All the others leave it out. A small change in an actinide's spin doesn't show that the coupling matters little.", "A partly filled 5f shell has several states in r²SCAN, and a calculation can end in one that is up to 0.1 eV per atom above the lowest, with another gap and another ranking of the magnetic orders.", "The moments on neptunium are the spins alone, without the orbital moment, which opposes the spin and is usually as large or larger. The real moments on neptunium, and their order, may be quite different, or they may vanish.", "r²SCAN puts the filled 5f levels of neptunium too high and the empty ones too low, so the real gap may be much wider than r²SCAN's.", "With spin–orbit coupling a gap in r²SCAN is usually too narrow, so it needn't be nearer the real one than the gap without."], "caution": "Some of these results are doubtful; see the notes after them.", "values": {"magnetic_order": "antiferromagnetic", "kind_of_order_is_decided_in_this_method": true, "net_moment_μB_per_formula_unit": 0.0, "site_moments_μB": {"Np": [3.67, -3.67]}, "with_spin_orbit": {"sizes_of_spin_moments_μB": {"Np": 3.52}}, "without_it_on_the_same_k_points": {"sizes_of_spin_moments_μB": {"Np": 3.67}}}, "structure": {"cell": {"a": 6.886, "b": 11.924, "c": 6.832, "beta": 109.61}, "sites": [["Li", "2a", 0, 0, 0], ["Li", "4g", 0, 0.3314, 0], ["Sc", "4h", 0, 0.1664, 0.5], ["Np", "2d", 0, 0.5, 0.5], ["Se", "4i", 0.2303, 0, 0.7478], ["Se", "8j", 0.2421, 0.1762, 0.255]], "relaxed_in": "r²SCAN", "starting_structure": "a calculated one from the Alexandria database"}, "ground_state": {"method": "r²SCAN", "program": "dft", "energy_above_hull_meV_per_atom": 17}, "notes_on_the_results": {"notes": ["By their coarse meshes of k-points, the list's energies can be several meV off.", "Spins are opposed in all of the Np–Np pairs at 6.83 Å and in 2/3 at 6.89 Å. The spins form alternating (1 1 −1) layers, 5.1 Å apart. With its spins parallel, the net moment is 4.00 μB per formula unit, which counts the spin outside the spheres too.", "This is the lowest state found from six collinear starts. The list's distances and energies, per Np, are from rougher runs with fewer k-points, on the structure relaxed from parallel spins. With the two compared states relaxed and with the full k-points, this state lies 2.2 meV per Np below parallel spins. The list leaves out further states, from −1.4 up.", "The ground state's band edges weren't searched for again with spin–orbit coupling, so its gap with that may be too wide."]}}